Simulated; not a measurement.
{"formula": "In2Ti2O7", "space_group": "C2/m", "property": "band gap under pressure", "method": {"name": "r²SCAN, from cells of slightly less and more volume with the shape and atoms relaxed, at 0 K", "program": "dft", "known_error": "In our tests of r²SCAN on nine mostly stiff crystals without moments, the gap's dE/d ln V was on average 1.0 eV from the measured one and its dE/dP 7 meV per GPa, though a soft crystal's error per GPa can be many times that."}, "notes": ["The remaining notes are on the crystal's structure and ground state.", "In a wide-gap oxide of Ti, V, Nb, Ta, Mo or W, the gap in r²SCAN is typically 0 to 15% below the measured edge of absorption, by our tests."], "caution": "Some of these results are doubtful; see the notes after them.", "structure": {"cell": {"a": 6.493, "b": 9.064, "c": 5.208, "beta": 100.72}, "sites": [["In", "4g", 0, 0.3117, 0], ["Ti", "4i", 0.2501, 0, 0.3994], ["O", "2c", 0, 0, 0.5], ["O", "4i", 0.429, 0, 0.7271], ["O", "8j", 0.2322, 0.1699, 0.2062]], "relaxed_in": "r²SCAN", "starting_structure": "a calculated one, made by putting other elements into a structure from the Materials Project or the Crystallography Open Database and relaxing it with the learned potential PET-OMat"}, "values": {"gap_slope_with_pressure_meV_per_GPa": null, "gap_slope_with_log_volume_eV": null, "least_direct_gap_slope_with_log_volume_eV": -6.08, "hydrostatic_bulk_modulus_GPa": 138}, "ground_state": {"method": "r²SCAN", "program": "dft", "energy_above_hull_meV_per_atom": 33, "band_gap_eV": 3.8, "magnetic_order": "none"}, "notes_on_the_results": {"notes": ["With 2% less and more volume (steps of 0.02 in ln V), and the shape and atoms relaxed, the pressure changes by +2.82 and −2.72 GPa, which is a bulk modulus of 138 GPa. Each 1% of volume changes a by 0.15%, b by 0.55% and c by 0.34%, and the angles too.", "The r²SCAN gap changes by +100 meV when squeezed and by −127 meV when stretched. Those make no single slope, as the top of the valence bands moves to another k-point when squeezed. The squeezed side alone gives a dE/d ln V of −5.00 eV and the stretched side −6.37, and neither counts as a result.", "The least direct gap changes by +116 meV when squeezed and by −127 meV when stretched, so its dE/d ln V is −6.08 eV and its dE/dP is 44.0 meV per GPa."]}, "run_times": {"this_property": ["r²SCAN relaxation in a fixed cell, 9 runs (11 atoms, 240 k-points): from 7 s (3 steps) to 15 s (5 steps) on 16 vCPUs (AMD EPYC), summing to 1.7 min.", "r²SCAN single point with band energies, 3 runs (11 atoms, 64 k-points): from 8 s (bands at 68 k-points) to 8 s (bands at 78 k-points) on 4 vCPUs (AMD EPYC), summing to 24 s.", "Together these used 28 vCPU-minutes."]}}